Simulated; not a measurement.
{"formula": "BiNbO4", "space_group": "C2/c", "property": "band gap", "method": {"name": "HSE06, without phonons or spin–orbit coupling, but for the values that name the coupling", "program": "dft", "known_error": "In our tests on 25 oxides of early transition metals to which it gave 2 to 4 eV, HSE06 missed the measured gap, mostly an edge of absorption, by 0.4 eV on average, and was usually too wide."}, "notes": ["The change that spin–orbit coupling makes to the gap is from HSE06 made self-consistent with it.", "Coordinates of k are in the reciprocal axes of the conventional cell."], "caution": "The crystal's structure or ground state is in some doubt; see the notes after the results.", "values": {"band_gap_eV": 3.33, "gap_type": "indirect", "valence_top_at": "Γ", "conduction_bottom_at": "zone-boundary point k = (1, 0, 0)", "least_direct_gap_eV": 3.38, "least_direct_gap_at": "Γ", "band_gap_with_spin_orbit_eV": 3.3, "gap_type_with_spin_orbit": "indirect, but nearly direct", "least_direct_gap_with_spin_orbit_eV": 3.32}, "measured": ["Measured on BiNbO4 (phase not stated): band gap 3.5 eV.", "Measured on BiNbO4 (P-1): band gap 3.36 eV (powder, diffuse reflectance).", "Measured on NbBiO4 (Pnna): optical gap 3.08 eV (at an unstated temperature, by diffuse reflectance, on a polycrystal).", "Measured on NbBiO4 (P-1): optical gap 3.36 eV (at an unstated temperature, by diffuse reflectance, on a polycrystal)."], "structure": {"cell": {"a": 12.155, "b": 4.968, "c": 5.635, "beta": 100.46}, "sites": [["Bi", "4e", 0, 0.2198, 0.25], ["Nb", "4c", 0.25, 0.25, 0], ["O", "8f", 0.0967, 0.0898, 0.9519], ["O", "8f", 0.1979, 0.5178, 0.7391]], "relaxed_in": "r²SCAN", "starting_structure": "a calculated one from the Open Quantum Materials Database"}, "ground_state": {"method": "r²SCAN", "program": "dft", "energy_above_hull_meV_per_atom": 21, "band_gap_eV": 2.53, "band_gap_with_spin_orbit_eV": 2.51, "magnetic_order": "none"}, "notes_on_the_results": {"notes": ["The remaining notes are on the crystal's structure and ground state.", "The crystal's relaxation moved far from the starting structure.", "The crystal lies 21 meV per atom above another structure of this formula, a measured one (COD 1532718) in space group Pnna."]}, "run_times": {"this_property": ["HSE06 single point with band energies, 2 runs (12 atoms): 11 s (30 k-points, bands at 2 k-points) and 19 s (60 k-points, bands at 5 k-points) on 16 vCPUs.", "HSE06+SOC single point with band energies (12 atoms, 30 k-points, bands at 2 k-points): 71 s on 16 vCPUs (AMD EPYC).", "Together these used 27 vCPU-minutes."]}}